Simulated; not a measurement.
{"formula": "Ag2CrBr6", "space_group": "P-1", "property": "relaxed structure and formation energy", "method": {"name": "r²SCAN+U+rVV10 (U = 1 eV on Cr)", "program": "dft", "known_error": "On oxides and halides with a U in our tests, it missed measured formation enthalpies by 0.03 eV per atom and volumes by 2% on average. Its competing phases and elements may have used any of our builds. Put on one zero, their energies agreed within 0.13 meV per atom in nine of ten, but about one magnetic run in fifty ended in another state."}, "notes": ["A learned potential took the relaxation's first steps, and DFT finished it. No distortion of lower symmetry was looked for, except any that an order of spins or orbitals brings, so the crystal may be unstable against one.", "The hull is built from a list of measured and predicted phases of these elements, in the same method. Most of those were relaxed by a learned potential and then loosely by DFT, which in a few left the potential's cell as it was.", "The energies of the metals with a U, and of O₂, F₂ and Cl₂, each have a shift that is fitted to measured formation enthalpies.", "The states at the Fermi level are averaged over about 0.1 eV.", "A label such as Br1 counts that element's sites, in the structure's order.", "The formation energy is relative to fcc Ag, Cr's fitted energy and solid Br₂.", "Our list of phases has no other structure of this formula, so none was compared.", "r²SCAN+U+rVV10 can choose the wrong magnetic order, or give one to a crystal that really has none."], "caution": "Some of these results are doubtful; see the notes after them.", "structure": {"cell": {"a": 6.653, "b": 6.671, "c": 7.146, "alpha": 117.37, "beta": 90.73, "gamma": 117.46}, "sites": [["Ag", "2i", 0.3261, 0.6644, 0.9937], ["Cr", "1a", 0, 0, 0], ["Br", "2i", 0.1004, 0.8767, 0.2549], ["Br", "2i", 0.2157, 0.828, 0.7489], ["Br", "2i", 0.3753, 0.4567, 0.2309]], "relaxed_in": "r²SCAN+U+rVV10 (U = 1 eV on Cr)", "before_relaxation": {"source": "a calculated one, made by putting other elements into a structure from the Materials Project or the Crystallography Open Database and relaxing it with the learned potential PET-OMat", "space_group": "R-3", "cell": {"a": 6.868, "c": 19.584}, "sites": [["Ag", "6c", 0, 0, 0.3335], ["Cr", "3a", 0, 0, 0], ["Br", "18f", 0.0007, 0.2975, 0.0752]]}}, "values": {"formation_energy_eV_per_atom": -0.624, "energy_above_hull_meV_per_atom": 25, "band_gap_eV": 0.0, "states_at_fermi_level_per_eV_per_atom": 0.38, "unenhanced_sommerfeld_coefficient_mJ_per_K2_per_mol_of_atoms": 0.9, "density_g_per_cm3": 5.18, "volume_Å3_per_atom": 26.61, "magnetic_order": "ferromagnetic", "kind_of_order_is_decided_in_this_method": false, "net_moment_μB_per_formula_unit": 2.0, "dimensions_of_bonding": 2, "is_polar": false, "nearest_neighbours_Å": {"Cr–Br": 2.51, "Ag–Br": 2.69}, "neighbours": {"Ag": "6 Br at 2.69 to 2.96 Å [AgBr₆ octahedron, angles 79 to 97°]", "Cr": "6 Br (4 at 2.51 and 2 at 2.55 Å) [CrBr₆ octahedron]", "Br1": "1 Cr at 2.51 Å and 2 Ag at 2.71 and 2.96 Å", "Br2": "1 Cr at 2.51 Å and 2 Ag at 2.69 and 2.96 Å", "Br3": "1 Cr at 2.55 Å and 2 Ag at 2.73 and 2.75 Å"}, "shortest_distances_of_other_pairs_Å": {"Ag–Cr": 3.76, "Ag–Ag": 3.88}, "lowest_mixture_of_other_formulas": [{"formula": "Ag3Br4", "space_group": "C2/m", "share_of_atoms": 0.518, "formation_energy_eV_per_atom": -0.397, "structure_is_by_analogy": true}, {"formula": "CrBr3", "space_group": "R-3", "share_of_atoms": 0.444, "formation_energy_eV_per_atom": -0.996, "structure_is_from": "the Materials Project"}, {"formula": "Br2", "share_of_atoms": 0.037}], "energy_above_that_mixture_meV_per_atom": 25}, "notes_on_the_results": {"notes": ["The crystal's relaxation began in space group R-3 with 9 atoms in the primitive cell, and didn't keep that symmetry.", "Through its 6 Br, Ag shares edges with 3 Ag and 3 Cr. Through its 6 Br, Cr shares edges with 6 Ag.", "The strongest bonds, judged by their lengths, form layers, and the shortest contact between those is Br–Br at 3.69 Å.", "The magnetic order is undecided, since the lowest states are too close to rank with confidence.", "Occupations of the d shells' natural orbitals, out of 1 for each spin, with U = 1 eV on Cr: Cr, majority 0.99 × 3, 0.44, 0.43 and minority 0.26, 0.24, 0.07 × 3.", "The electrons with a U may settle in several states, and this is the lowest that a search found in this cell.", "The crystal comes out as a metal with its U, which suits insulators: a U favours moments, and an order of charges or orbitals that would open a gap can be missed."]}, "run_times": {"relaxation_and_ground_state": ["r²SCAN+U+rVV10 single point, 8 runs (9 atoms): from 7 s to 56 s (both of those: 50 k-points, spin-polarised) on 4 vCPUs, summing to 2.2 min.", "r²SCAN+U+rVV10 single point, 55 runs: from 4 s (9 atoms, 5×5×5 k-mesh, spin-polarised, light settings) to 58 s (36 atoms, 36 k-points, spin-polarised, light settings) on 16 vCPUs, summing to 12 min.", "r²SCAN+U+rVV10 search for the lowest filling of the orbitals, 3 runs (spin-polarised, light settings): from 22 s (9 atoms, 16 k-points) to 45 s (18 atoms, 8 k-points) on 4 vCPUs, summing to 96 s.", "r²SCAN+U+rVV10 relaxation, 11 runs (spin-polarised): from 6 s (9 atoms, 196 k-points, 2 steps) to 7.9 min (36 atoms, 128 k-points, 11 steps) on 16 vCPUs, summing to 18 min.", "r²SCAN+U+rVV10 single point with band energies, 3 runs (9 atoms, 392 k-points, spin-polarised): from 15 s (bands at 30 k-points) to 60 s (bands at 484 k-points) on 16 vCPUs, summing to 1.7 min.", "Together these used 8.6 vCPU-hours."]}}